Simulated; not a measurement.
{"formula": "BaAs2", "space_group": "Pc", "property": "point defect", "of": {"defect": "Sn on As's site", "site": ["As", "2a", 0.898, 0.3467, 0.7138]}, "method": {"name": "HSE06 supercell at one k-point, with the atoms held where r²SCAN+rVV10 left them after a search in PBEsol, and corrected for its size", "program": "VASP 6.6.1, with our DFT code for the band gap and the permittivities, and pydefect 0.10.1 for the correction", "known_error": "Only two deep acceptors' levels were checked, which were 0.06 and 0.13 eV deeper than measured."}, "notes": ["Only the nearest neighbours are listed, so longer bonds may be left out."], "caution": "Some of these results are doubtful; see the notes after them.", "structure": {"cell": {"a": 6.58, "b": 12.606, "c": 8.099, "beta": 127.96}, "sites": [["Ba", "2a", 0, 0.0771, 0], ["Ba", "2a", 0.2791, 0.2741, 0.5697], ["Ba", "2a", 0.5516, 0.4163, 0.2027], ["As", "2a", 0.1051, 0.4885, 0.2394], ["As", "2a", 0.4305, 0.0777, 0.9055], ["As", "2a", 0.5727, 0.1083, 0.4622], ["As", "2a", 0.7189, 0.155, 0.2526], ["As", "2a", 0.8529, 0.3439, 1.0026], ["As", "2a", 0.898, 0.3467, 0.7138]], "relaxed_in": "r²SCAN+rVV10", "starting_structure": "a measured one from the Crystallography Open Database"}, "values": {"host_band_gap_eV": 0.82, "stable_charges": [1, 0, -1], "transition_levels": [{"charges": "+1/0", "above_valence_band_eV": 0.24, "below_conduction_band_eV": 0.58}, {"charges": "0/-1", "above_valence_band_eV": 0.39, "below_conduction_band_eV": 0.43}]}, "ground_state": {"method": "r²SCAN+rVV10", "program": "our DFT code", "energy_above_hull_meV_per_atom": 0, "magnetic_order": "none"}, "notes_on_the_results": {"notes": ["Charges from +1 to −1 were calculated, in a supercell of 54 atoms whose images lie 10.4 Å apart. There, at one mean-value k-point, away from Γ, VASP relaxed eleven defect structures with PBEsol, and then, with r²SCAN+rVV10, the best at each charge that the defect held. A relaxation stops, often at its first step in the second functional, once it is predicted to gain under 4 meV more in the first or 8 meV in the second, and that gain is counted. One that runs out of steps may have up to 50 meV left. The size correction (after Kumagai and Oba) uses a static permittivity of 16 to 22 by axis. Of three sites it is on the one that is lowest at a charge of −1, by 0.22 and 0.24 eV in PBEsol. Its other charges were started only there, and on another site its levels may differ. Of the six sites that As has, only three were calculated.", "VASP then ran HSE06 on three of the defect's structures and on the perfect cell, with the atoms held. Those are the states that were stable in r²SCAN or might become so, and the hybrid hasn't tested any other charge. The valence-band top is the perfect cell's highest level, moved by r²SCAN's step from its k-point to the true top, and the gap of 0.8 eV is HSE06's by our DFT code.", "As the Fermi level rises through the gap, the defect's charge goes from +1 to 0, then −1. (+1/0) lies 0.24 eV above the valence-band top and 0.58 eV below the conduction-band bottom. (0/−1) lies 0.39 eV above the valence-band top and 0.43 eV below the conduction-band bottom.", "Counting from the valence-band top, the study from r²SCAN+rVV10's energies, in the same gap, has (+1/−1) at 0.30 eV. Not all of that study's levels are settled.", "At a charge of −1, it has 2 As at 2.66 to 2.69 Å, where As had 2 As at 2.42 to 2.53 Å. At a charge of 0, with one unpaired electron and 43% of the atoms' spin on one Sn, it has 3 As at 2.66 to 3.22 Å, where As had 2 As at 2.42 to 2.53 Å, and lies 0.4 Å off the site. At a charge of +1, it has 3 As at 2.65 to 2.98 Å, where As had 2 As at 2.42 to 2.53 Å, and lies 0.7 Å off the site.", "The charge 0 is stable by only 0.08 eV, which is within this method's error, so it may not be stable at all.", "The remaining notes are on the crystal's structure and ground state.", "At its size, the gap in r²SCAN+rVV10 is typically 20 to 40% too narrow, by our tests, and can be under half the real one."]}, "run_times": {"this_property": ["Our DFT code, r²SCAN single point (18 atoms, 18 k-points): 29 s on 4 vCPUs (AMD EPYC).", "Our DFT code, r²SCAN single point (18 atoms, 80 k-points): 26 s on 16 vCPUs (AMD EPYC).", "Our DFT code, r²SCAN single point with band energies, 2 runs (18 atoms, 48 k-points): 47 s (bands at 21 k-points) and 56 s (bands at 108 k-points) on 16 vCPUs (AMD EPYC).", "Our DFT code, r²SCAN single point with band energies (18 atoms, 40 k-points, bands at 4 k-points): 43 s on 4 vCPUs (AMD EPYC).", "Our DFT code, HSE06 single point with band energies (18 atoms, 32 k-points, bands at 5 k-points): 5.3 min on 32 vCPUs (AMD EPYC).", "Our DFT code, r²SCAN DFPT Γ-point phonons, permittivity and Born charges with their ground state (18 atoms, 80 k-points, 196-point k-mesh for the density and further k-points of its own for the field's response): 11 min on 16 vCPUs (AMD EPYC).", "pydefect, finite-size charge corrections, 12 runs: 2 to 3 s each on 4 vCPUs, summing to 27 s.", "Its runs, timed or not, include those on the perfect crystal, and the semilocal search for the defect's structures."]}}